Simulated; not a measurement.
{"formula": "CuMnSn2Se5", "space_group": "Cmc2_1", "property": "band gap", "method": {"name": "HSE06, without phonons or spin–orbit coupling", "program": "dft", "known_error": "In our tests HSE06 left no gap in two magnets that are measured to have one of about 1 eV or more."}, "notes": ["The calculation keeps the crystal's symmetry, so it could miss a gap that needs orbitals or charges to order, or atoms to pair.", "The remaining notes are on the crystal's structure and ground state.", "A non-collinear magnetic order, of which none was calculated, may be lower.", "Without a U, r²SCAN can turn an insulating sulfide or selenide with moments into a metal, as r²SCAN did GaV₄S₈ in our tests, though most such metals had no gap in HSE06 either.", "r²SCAN can give a metal moments that are too large, or that the real one lacks, and can choose the wrong order."], "structure": {"cell": {"a": 3.804, "b": 17.121, "c": 12.949}, "sites": [["Cu", "4a", 0, 0.082, 0], ["Mn", "4a", 0, 0.2722, 0.4211], ["Sn", "4a", 0, 0.3946, 0.1815], ["Sn", "4a", 0, 0.4081, 0.8156], ["Se", "4a", 0, 0.021, 0.1657], ["Se", "4a", 0, 0.1257, 0.4562], ["Se", "4a", 0, 0.2154, 0.047], ["Se", "4a", 0, 0.2416, 0.7856], ["Se", "4a", 0, 0.4363, 0.3903]], "relaxed_in": "r²SCAN", "starting_structure": "a calculated one from the Alexandria database"}, "values": {"band_gap_eV": 0.0}, "ground_state": {"method": "r²SCAN", "program": "dft", "energy_above_hull_meV_per_atom": 125, "band_gap_eV": 0.0, "band_gap_with_spin_orbit_eV": 0.0, "magnetic_order": "ferromagnetic"}, "notes_on_the_results": {"notes": ["Neither spin has a gap at the Fermi level in HSE06."]}, "run_times": {"this_property": ["HSE06 single point with band energies, 2 runs (18 atoms, 81 k-points, bands at 10 k-points, spin-polarised): 3.9 to 7.0 min each on 32 vCPUs.", "PBEsol+U single point, 2 runs (18 atoms, 10 k-points, spin-polarised): 18 to 43 s each on 4 vCPUs.", "PBEsol+U search for the lowest filling of the orbitals (18 atoms, 10 k-points, spin-polarised, light settings): 74 s on 4 vCPUs (Intel Xeon).", "Together these used 6.0 vCPU-hours."]}}